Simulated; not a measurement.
{"formula": "HfPtAu2", "space_group": "Pmmn", "property": "relaxed structure and formation energy", "method": {"name": "r²SCAN", "program": "dft", "known_error": "On alloys and other crystals with few anions or none in our tests, it missed measured formation enthalpies by 0.05 eV per atom and volumes by 1.5% on average. Its competing phases and elements may have used any of our builds. Put on one zero, their energies agreed within 0.13 meV per atom in nine of ten, but about one magnetic run in fifty ended in another state."}, "notes": ["A learned potential took the relaxation's first steps, and DFT finished it. No distortion of lower symmetry was looked for, except any that an order of spins or orbitals brings, so the crystal may be unstable against one.", "The values with spin–orbit coupling rest on a further run, with no atom moved. All the others leave it out.", "The hull is built from a list of measured and predicted phases of these elements, in the same method. Most of those were relaxed by a learned potential and then loosely by DFT, which in a few left the potential's cell as it was.", "In our tests the cohesive energies of 22 transition metals missed by 0.4 eV per atom on average, and a compound carries its elements' errors in proportion.", "The states at the Fermi level are averaged over about 0.1 eV.", "The formation energy is relative to hcp Hf, fcc Pt and fcc Au.", "Our list of phases has no other structure of this formula, so none was compared."], "structure": {"origin_choice": 2, "cell": {"a": 4.838, "b": 5.648, "c": 5.084}, "sites": [["Hf", "2a", 0.25, 0.25, 0.1372], ["Pt", "2b", 0.25, 0.75, 0.137], ["Au", "4e", 0.25, 0.5026, 0.6462]], "relaxed_in": "r²SCAN", "before_relaxation": {"source": "a calculated one from the Alexandria database", "space_group": "Pmmn", "origin_choice": 2, "cell": {"a": 4.875, "b": 5.666, "c": 5.139}, "sites": [["Hf", "2a", 0.25, 0.25, 0.1367], ["Pt", "2b", 0.25, 0.75, 0.1366], ["Au", "4e", 0.25, 0.5021, 0.6473]]}}, "values": {"formation_energy_eV_per_atom": -0.719, "energy_above_hull_meV_per_atom": 21, "cohesive_energy_eV_per_atom": 5.44, "band_gap_eV": 0.0, "states_at_fermi_level_per_eV_per_atom": 0.38, "unenhanced_sommerfeld_coefficient_mJ_per_K2_per_mol_of_atoms": 0.91, "density_g_per_cm3": 18.35, "volume_Å3_per_atom": 17.37, "magnetic_order": "none", "formation_energy_with_spin_orbit_eV_per_atom": -0.724, "band_gap_with_spin_orbit_eV": 0.0, "states_at_fermi_level_with_spin_orbit_per_eV_per_atom": 0.42, "dimensions_of_bonding": 3, "is_polar": false, "nearest_neighbours_Å": {"Au–Au": 2.79, "Hf–Pt": 2.79}, "neighbours": {"Hf": "4 Pt (2 at 2.79 and 2 at 2.82 Å) and 8 Au (2 at 2.87, 2 at 2.96 and 4 at 3.00 Å) [anticuboctahedron]", "Pt": "4 Hf (2 at 2.79 and 2 at 2.82 Å) and 8 Au (2 at 2.86, 2 at 2.94 and 4 at 3.02 Å) [anticuboctahedron]", "Au": "4 Au (1 at 2.79, 2 at 2.84 and 1 at 2.85 Å), 4 Pt (1 at 2.86, 1 at 2.94 and 2 at 3.02 Å) and 4 Hf (1 at 2.87, 1 at 2.96 and 2 at 3.00 Å) [anticuboctahedron]"}, "shortest_distances_of_other_pairs_Å": {"Pt–Pt": 3.97, "Hf–Hf": 3.97}, "lowest_mixture_of_other_formulas": [{"formula": "HfAu4", "space_group": "Pnma", "share_of_atoms": 0.5, "formation_energy_eV_per_atom": -0.433, "structure_is_by_analogy": true}, {"formula": "HfPtAu", "space_group": "P4/nmm", "share_of_atoms": 0.3, "formation_energy_eV_per_atom": -0.979, "structure_is_from": "OQMD"}, {"formula": "HfPt3", "space_group": "P6_3/mmc", "share_of_atoms": 0.2, "formation_energy_eV_per_atom": -1.15, "structure_is_from": "the Materials Project"}], "energy_above_that_mixture_meV_per_atom": 21}, "notes_on_the_results": {"notes": ["No lower state came from starting with parallel or opposed spins."]}, "run_times": {"relaxation_and_ground_state": ["The learned potential PET-MAD, first guess at the structure, which DFT may not use (8 atoms): 13 s on 4 vCPUs (AMD EPYC).", "r²SCAN single point, 9 runs (8 atoms): from 10 s (72 k-points, spin-polarised) to 24 s (240 k-points, spin-polarised, light settings) on 4 vCPUs (AMD EPYC), summing to 2.2 min.", "r²SCAN single point, 4 runs (16 atoms, spin-polarised, light settings): from 9 s (120 k-points) to 20 s (5×5×5 k-mesh) on 16 vCPUs (AMD EPYC), summing to 53 s.", "r²SCAN relaxation, 2 runs (8 atoms): 11 s (256 k-points, 6 steps) and 12 s (600 k-points, 4 steps) on 16 vCPUs (AMD EPYC).", "r²SCAN single point with band energies (8 atoms, 336 k-points, bands at 270 k-points): 12 s on 16 vCPUs (AMD EPYC).", "r²SCAN single point with density of states (8 atoms, 128 k-points, 1,024-point k-mesh for the density of states): 19 s on 4 vCPUs (AMD EPYC).", "r²SCAN+SOC single point with density of states (8 atoms, 128 k-points, 1,024-point k-mesh for the density of states): 24 s on 16 vCPUs (AMD EPYC).", "Together these used 41 vCPU-minutes."]}}